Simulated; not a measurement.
{"formula": "BaV2SbO8", "space_group": "P-3", "property": "electric field gradients and quadrupole couplings", "method": {"name": "r²SCAN+U (U = 1 eV on V)", "program": "dft", "known_error": "In our tests on 74 crystals, none a known magnet or with a U, 83 quadrupole couplings lay typically 10% from the measured ones, but small ones can be far off, and in four salts with nearly degenerate d orbitals Fe's Mössbauer splittings were mostly 1.6 to 3 times too large."}, "notes": ["The gradients are for atoms at rest. Vzz is the tensor's principal value of largest size. A coupling is the size of eQVzz/h, for the isotope's tabulated quadrupole moment Q (Stone, IAEA, INDC(NDS)-0833, 2021). A site's number counts its element's sites in the structure's order.", "Spin–orbit coupling is left out, which can move the gradients at and beside Sb. In our tests it moved some heavy elements' by next to nothing, and Bi's in Bi₂Se₃ by over half.", "The gradients are those of the magnetic state, whose order, uneven filling of the orbitals or slight distortion can give a site a gradient or an asymmetry that the structure's symmetry forbids. Where it makes a site's atoms differ, the largest is given. An NQR line leaves out the hyperfine field of that order, which would split it.", "The remaining notes are on the crystal's structure and ground state.", "r²SCAN+U can choose the wrong magnetic order, or give one to a crystal that really has none."], "caution": "Some of these results are doubtful; see the notes after them.", "values": {"sites": {"Ba": {"Vzz_1e21_V_per_m2": -7.28, "asymmetry": 0.0, "isotope": "137Ba", "quadrupole_coupling_size_MHz": 41.6, "highest_NQR_line_MHz": 20.8}, "V": {"Vzz_1e21_V_per_m2": 1.29, "asymmetry": 0.0, "isotope": "51V", "quadrupole_coupling_size_MHz": 1.62, "highest_NQR_line_MHz": 0.347}, "Sb": {"Vzz_1e21_V_per_m2": -3.34, "asymmetry": 0.0, "Vzz_axis": "along c", "isotope": "121Sb", "quadrupole_coupling_size_MHz": 43.9, "highest_NQR_line_MHz": 13.2}, "O1": {"Vzz_1e21_V_per_m2": 0.35, "asymmetry": 0.0, "isotope": "17O", "quadrupole_coupling_size_MHz": 0.219, "highest_NQR_line_MHz": 0.066}, "O2": {"Vzz_1e21_V_per_m2": 7.85, "asymmetry": 0.12, "isotope": "17O", "quadrupole_coupling_size_MHz": 4.86, "highest_NQR_line_MHz": 1.45}}}, "structure": {"cell": {"a": 5.353, "c": 7.458}, "sites": [["Ba", "1a", 0, 0, 0], ["V", "2d", "1/3", "2/3", 0.2627], ["Sb", "1b", 0, 0, 0.5], ["O", "2d", "1/3", "2/3", 0.0417], ["O", "6g", 0.0633, 0.3229, 0.3309]], "relaxed_in": "r²SCAN+U (U = 1 eV on V)", "starting_structure": "a calculated one from the Alexandria database"}, "ground_state": {"method": "r²SCAN+U", "program": "dft", "energy_above_hull_meV_per_atom": 97, "magnetic_order": "ferromagnetic", "kind_of_order_is_decided_in_this_method": false}, "notes_on_the_results": {"notes": ["By Löwdin's projections, Sb's p orbital along the axis of Vzz holds 0.57 electrons, and the two across it 0.56 each on average. These counts move charge from anions to cations, so they compare only between sites with like neighbours, and to about 0.03 electron. In our tests an imbalance of under 0.2 electron followed the gradient poorly.", "At Ba, V, O1 and O2, a coarser mesh of k-points may change the gradient by up to a quarter, or by 0.04 × 10²¹ V/m² where it is small.", "The remaining notes are on the crystal's structure and ground state.", "The magnetic order is undecided, since the lowest states are too close to rank with confidence.", "The electrons with a U may settle in several states, and this is the lowest that a search found in this cell.", "The crystal comes out as a metal with its U, which suits insulators: a U favours moments, and an order of charges or orbitals that would open a gap can be missed."]}, "run_times": {"this_property": ["r²SCAN+U single point with electric field gradients, 2 runs (12 atoms, spin-polarised): 36 s (486 k-points) and 60 s (1,029 k-points) on 16 vCPUs (AMD EPYC).", "r²SCAN+U single point (12 atoms, 486 k-points, spin-polarised): 34 s on 16 vCPUs (AMD EPYC).", "Together these used 35 vCPU-minutes."]}}